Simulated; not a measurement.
{"formula": "Mg3AgIn2", "space_group": "P4/mmm", "property": "plasma frequency and Fermi velocity", "method": {"name": "r²SCAN", "program": "The DFT code and BoltzTraP2 26.3.1", "known_error": "In our tests on 28 metals, its plasma frequencies missed the measured ones by 13% in the median and were mostly too high, most of all in the magnets Fe and FeSn, at 1.7 and 2.6 times the measured."}, "notes": ["BoltzTraP2 interpolated the bands from 1020 irreducible k-points. The sums over the Fermi surface are at 300 K, without spin–orbit coupling. The plasma frequency is Drude's, unscreened. All electrons are taken to have one mean free path λ, which isn't calculated. Correlations that make electrons heavier are left out."], "caution": "The crystal's structure or ground state is in some doubt; see the notes after the results.", "values": {"plasma_frequency_eV": 8.05, "rms_fermi_velocity_1e5_m_per_s": 12.2, "resistivity_times_mean_free_path_1e-16_ohm_m2": 9.9, "lowest_plasma_frequency_eV": 7.76, "highest_plasma_frequency_eV": 8.19, "resistivity_times_mean_free_path_along_best_axis_1e-16_ohm_m2": 9.82, "resistivity_times_mean_free_path_along_worst_axis_1e-16_ohm_m2": 10.1}, "structure": {"cell": {"a": 3.32, "c": 11.517}, "sites": [["Mg", "1a", 0, 0, 0], ["Mg", "2g", 0, 0, 0.3583], ["Ag", "1d", 0.5, 0.5, 0.5], ["In", "2h", 0.5, 0.5, 0.1781]], "relaxed_in": "r²SCAN", "starting_structure": "a calculated one from the Alexandria database"}, "ground_state": {"method": "r²SCAN", "program": "dft", "energy_above_hull_meV_per_atom": 18, "magnetic_order": "none"}, "notes_on_the_results": {"notes": ["The plasma frequency is 8.19 eV in the ab plane and 7.76 along c, with a root mean square of 8.05. On their own k-mesh, these sums have 0.35 states per eV and atom at the Fermi level.", "The resistivity times λ is 9.82 × 10⁻¹⁶ Ω m² in the ab plane and 10.1 along c, with a harmonic mean of 9.90.", "The remaining notes are on the crystal's structure and ground state.", "The crystal's relaxation moved far from the starting structure."]}, "run_times": {"this_property": ["r²SCAN single point with band energies, 2 runs (6 atoms, 392 k-points): 6 s (bands at 72 k-points) and 8 s (bands at 164 k-points) on 4 vCPUs (AMD EPYC).", "r²SCAN single point with band energies, 5 runs (6 atoms, 392 k-points): from 5 s (bands at 320 k-points) to 11 s (bands at 1,020 k-points) on 16 vCPUs, summing to 40 s.", "BoltzTraP2, band interpolation and Boltzmann transport, 4 runs (6 atoms, 5 bands): from 12 s (1,020 irreducible k-points) to 14 s (396 irreducible k-points) on 4 vCPUs (Intel Xeon), summing to 54 s.", "Together these used 15 vCPU-minutes."]}}